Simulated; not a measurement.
{"formula": "Sc3Cu2Ge4", "space_group": "C2/m", "property": "relaxed structure and formation energy", "method": {"name": "r²SCAN", "program": "dft", "known_error": "On alloys and other crystals with few anions or none in our tests, it missed measured formation enthalpies by 0.05 eV per atom and volumes by 1.5% on average. Its competing phases and elements may have used any of our builds. Put on one zero, their energies agreed within 0.13 meV per atom in nine of ten, but about one magnetic run in fifty ended in another state."}, "notes": ["A learned potential took the relaxation's first steps, and DFT finished it. No distortion of lower symmetry was looked for, except any that an order of spins or orbitals brings, so the crystal may be unstable against one.", "The hull is built from a list of measured and predicted phases of these elements, in the same method. Most of those were relaxed by a learned potential and then loosely by DFT, which in a few left the potential's cell as it was.", "In our tests the cohesive energies of 22 transition metals missed by 0.4 eV per atom on average, and a compound carries its elements' errors in proportion.", "The states at the Fermi level are averaged over about 0.1 eV.", "A label such as Sc1 counts that element's sites, in the structure's order.", "The formation energy is relative to hcp Sc (ferromagnetic in r²SCAN, unlike the real metal; the moments lower that metal by about 40 meV per Sc atom), fcc Cu and diamond Ge.", "Our list of phases has no other structure of this formula, so none was compared."], "values": {"formation_energy_eV_per_atom": -0.635, "energy_above_hull_meV_per_atom": 39, "cohesive_energy_eV_per_atom": 4.57, "band_gap_eV": 0.0, "states_at_fermi_level_per_eV_per_atom": 0.28, "unenhanced_sommerfeld_coefficient_mJ_per_K2_per_mol_of_atoms": 0.65, "density_g_per_cm3": 5.99, "volume_Å3_per_atom": 17.01, "magnetic_order": "none", "dimensions_of_bonding": 3, "is_polar": false, "nearest_neighbours_Å": {"Cu–Ge": 2.39, "Sc–Cu": 2.77, "Sc–Ge": 2.78}, "neighbours": {"Sc1": "8 Ge (4 at 2.84, 2 at 2.89 and 2 at 3.28 Å), 4 Cu at 3.60 Å and 4 Sc at 3.64 Å", "Sc2": "4 Cu (1 at 2.77, 2 at 2.89 and 1 at 3.20 Å), 7 Ge at 2.78 to 3.01 Å and 3 Sc (1 at 3.33 and 2 at 3.64 Å) [1 more Ge at 3.38 Å]", "Cu": "4 Ge (2 at 2.39, 1 at 2.40 and 1 at 2.53 Å), 2 Cu at 2.77 Å and 4 Sc (1 at 2.77, 2 at 2.89 and 1 at 3.20 Å)", "Ge1": "3 Cu (2 at 2.39 and 1 at 2.53 Å), 1 Ge at 2.59 Å and 5 Sc (2 at 2.80, 1 at 2.89 and 2 at 3.01 Å)", "Ge2": "1 Cu at 2.40 Å, 2 Ge at 2.60 Å and 6 Sc (5 at 2.78 to 2.91 and 1 at 3.28 Å)"}, "lowest_mixture_of_other_formulas": [{"formula": "Sc3Cu4Ge4", "space_group": "Immm", "share_of_atoms": 0.611, "formation_energy_eV_per_atom": -0.614, "structure_is_from": "the Materials Project"}, {"formula": "ScGe", "space_group": "Cmcm", "share_of_atoms": 0.333, "formation_energy_eV_per_atom": -0.895, "structure_is_from": "the Materials Project"}, {"formula": "Ge", "share_of_atoms": 0.056}], "energy_above_that_mixture_meV_per_atom": 39}, "structure": {"cell": {"a": 10.361, "b": 4, "c": 7.767, "beta": 107.92}, "sites": [["Sc", "2a", 0, 0, 0], ["Sc", "4i", 0.3738, 0, 0.306], ["Cu", "4i", 0.305, 0, 0.6242], ["Ge", "4i", 0.0726, 0, 0.3906], ["Ge", "4i", 0.2959, 0, 0.9296]], "relaxed_in": "r²SCAN", "before_relaxation": {"source": "a calculated one from the Alexandria database", "space_group": "C2/m", "cell": {"a": 10.412, "b": 4.035, "c": 7.841, "beta": 108.24}, "sites": [["Sc", "2a", 0, 0, 0], ["Sc", "4i", 0.3733, 0, 0.3049], ["Cu", "4i", 0.305, 0, 0.6226], ["Ge", "4i", 0.0713, 0, 0.3887], ["Ge", "4i", 0.2956, 0, 0.9278]]}}, "notes_on_the_results": {"notes": ["No lower state came from starting with parallel spins."]}, "run_times": {"relaxation_and_ground_state": ["The learned potential PET-MAD, first guess at the structure, which DFT may not use (9 atoms): 13 s on 4 vCPUs (AMD EPYC).", "r²SCAN single point, 2 runs (9 atoms): 13 s (240 k-points, light settings) and 16 s (72 k-points, spin-polarised) on 4 vCPUs (AMD EPYC).", "r²SCAN single point, 3 runs (9 atoms): from 8 s (240 k-points, spin-polarised, light settings) to 12 s (675 k-points) on 16 vCPUs (AMD EPYC), summing to 29 s.", "r²SCAN relaxation (9 atoms, 240 k-points, 6 steps): 15 s on 16 vCPUs (AMD EPYC).", "r²SCAN single point with band energies (9 atoms, 288 k-points, bands at 432 k-points): 14 s on 16 vCPUs (AMD EPYC).", "Together these used 18 vCPU-minutes."]}}